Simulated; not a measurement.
{"formula": "Cs2Mg3ScF12", "space_group": "R-3m", "property": "magnetic ordering temperature, exchange couplings and magnons", "method": {"name": "r²SCAN linear response, with a classical Monte Carlo", "program": "The DFT code and UppASD 6.0.2"}, "notes": ["These values belong to the calculated collinear order, which may well not be the real one, and another order would have others.", "The spins are turned slightly, with all the electrons free to relax, and the energy is mapped on E = −Σ J e·e over pairs of unit vectors, so a positive J favours parallel spins.", "The Curie–Weiss temperature is much rougher than an ordering temperature, and can have the wrong sign where couplings compete.", "A coupling's neighbours are the number of such pairs that an atom of its first site has, on average.", "An element's sites are numbered as they come in the structure.", "The remaining notes are on the crystal's structure and ground state.", "r²SCAN can give a metal moments that are too large, or that the real one lacks, and can choose the wrong order."], "caution": "Some of these results are doubtful; see the notes after them.", "values": {"curie_temperature_K": 53, "mean_field_temperature_K": 111, "curie_weiss_temperature_K": 111, "model_keeps_the_order": true, "magnon_bandwidth_meV": 646, "spin_wave_stiffness_meV_Å2": 238, "exchange_stiffness_pJ_per_m": 0.33, "mean_spins_with_what_they_induce_μB": {"F1": 0.17}, "chief_couplings": [{"pair": "F1–F1", "distance_Å": 2.73, "neighbours": 2, "J_meV": 9.1}, {"pair": "F1–F1", "distance_Å": 2.82, "neighbours": 2, "J_meV": 5.4}, {"pair": "F1–F1", "distance_Å": 3.92, "neighbours": 2, "J_meV": -0.43}, {"pair": "F1–F1", "distance_Å": 4.53, "neighbours": 2, "J_meV": -1.0}, {"pair": "F1–F1", "distance_Å": 5.31, "neighbours": 4, "J_meV": 0.5}, {"pair": "F1–F1", "distance_Å": 7.35, "neighbours": 4, "J_meV": -0.11}, {"pair": "F1–F1", "distance_Å": 7.35, "neighbours": 2, "J_meV": 0.1}, {"pair": "F1–F1", "distance_Å": 7.61, "neighbours": 1, "J_meV": 0.08}]}, "structure": {"cell": {"a": 7.348, "c": 18.318}, "sites": [["Cs", "6c", 0, 0, 0.3774], ["Mg", "9d", 0.5, 0, 0.5], ["Sc", "3a", 0, 0, 0], ["F", "18h", 0.1278, 0.8722, 0.1878], ["F", "18h", 0.1309, 0.8691, 0.9386]], "relaxed_in": "r²SCAN", "starting_structure": "a calculated one from the Alexandria database"}, "ground_state": {"method": "r²SCAN", "program": "dft", "energy_above_hull_meV_per_atom": 30, "magnetic_order": "ferromagnetic", "kind_of_order_is_decided_in_this_method": false}, "notes_on_the_results": {"notes": ["No d or f shell in it has a moment of over 0.25 μB, so the model takes the atoms with the largest moments for its spins. Such moments needn't act as rigid spins, so its temperatures may be far off.", "An oxide or a halide without a gap is often a false metal, whose couplings can be far from the real crystal's.", "In this calculation it is a metal.", "All of one atom's couplings add up to: F1 +28.7 meV. The model fades them out between 12 and 24 Å, and each sum is of the faded ones, though the chief couplings are given whole.", "In the model this order is stable against every small turn, so no spiral, canting or other order lies lower.", "In one direction its order has next to no stiffness, since its layers or chains are hardly coupled or since couplings cancel, and a lone layer or chain of such spins never quite orders. So the Monte Carlo's figure is only an estimate: the temperature at which the order spreads across the finite sample that was simulated, or across one of its layers. Whether and where the real crystal orders would depend on its anisotropy and on quantum fluctuations, which are left out.", "The magnons are from linear spin-wave theory without anisotropy. Their stiffness is the geometric mean of three principal values that run from 35 to 620 meV Å². The higher magnons would be broadened by the electrons' spin flips. The model holds these small moments at a fixed size, so its magnons may be far off.", "The response is on a k-mesh of 343 points, with a smearing of 0.1 eV.", "Moments this small change their size as they turn, which the model leaves out, so the temperatures may be wrong by a factor of two or more.", "A metal's distant couplings converge slowly. In our test on 142 metals of up to 16 atoms, by the force theorem, a k-mesh 1.5 times as fine, with the couplings faded out by 36 Å, changed the mean-field temperature by a median 1%. It changed those stiffnesses and magnon speeds that we would give as values by a median 3%, and one in ten by over 14%, and it reversed the order's stability against small turns in 9 of the metals.", "The remaining notes are on the crystal's structure and ground state.", "The magnetic order is undecided, since a rougher run with opposed spins, which are slight within the atomic spheres, ended near or below parallel spins and wasn't followed up.", "The ground state's Fermi level lies about 0.1 eV below a gap of about 7.5 eV, with 1 hole between them for every 18 atoms. The crystal's carriers and moments are those of holes in its anions' p bands. A functional without exact exchange spreads such holes too far, and so can a hybrid on the same symmetric structure. A real crystal would probably trap them, on single anions or in bonds between two, and not be a magnetic metal."]}, "run_times": {"this_property": ["r²SCAN single point (18 atoms, 4×4×4 k-mesh, spin-polarised, light settings): 19 s on 4 vCPUs (Intel Xeon).", "r²SCAN single point with exchange couplings (18 atoms, 7×7×7 k-mesh, spin-polarised): 4.8 min on 8 vCPUs (Intel Xeon).", "UppASD, classical Heisenberg Monte Carlo temperature scan with the model's ground state and spin waves (6 spins and 3,618 couplings per cell, supercells of some thousands of spins): 9.5 min on 2 vCPUs (AMD EPYC).", "Together these used 58 vCPU-minutes."]}}